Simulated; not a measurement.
{"formula": "Sb4Se3S3", "space_group": "Pmc2_1", "property": "band gap", "method": {"name": "HSE06, without phonons or spin–orbit coupling, but for the values that name the coupling", "program": "dft", "known_error": "In our tests on 150 semiconductors to which it gave 1 to 4 eV, HSE06 missed the measured gap by 0.3 eV on average, and was up to about 1 eV too narrow in ionic ones."}, "notes": ["The change that spin–orbit coupling makes to the gap is from HSE06 made self-consistent with it.", "In our tests on 16 gaps under 4 eV, HSE06 with the coupling was 0.2 eV narrower than measured on average, and it can be 1 eV narrower in an ionic crystal.", "Coordinates of k are in the reciprocal axes of the conventional cell."], "structure": {"cell": {"a": 3.913, "b": 11.407, "c": 11.611}, "sites": [["Sb", "2a", 0, 0.0885, 0], ["Sb", "2a", 0, 0.2937, 0.3222], ["Sb", "2b", 0.5, 0.2098, 0.6225], ["Sb", "2b", 0.5, 0.4212, 0.9395], ["Se", "2a", 0, 0.049, 0.6869], ["Se", "2a", 0, 0.3815, 0.5285], ["Se", "2b", 0.5, 0.1233, 0.4152], ["S", "2a", 0, 0.3099, 0.8472], ["S", "2b", 0.5, 0.1968, 0.0932], ["S", "2b", 0.5, 0.4454, 0.2651]], "relaxed_in": "r²SCAN+rVV10", "starting_structure": "a calculated one from the Materials Project"}, "values": {"band_gap_eV": 1.49, "gap_type": "indirect", "valence_top_at": "Γ", "conduction_bottom_at": "zone-boundary point k = (0, 0.5, 0)", "least_direct_gap_eV": 1.6, "least_direct_gap_at": "zone-boundary point k = (0, 0.5, 0)", "band_gap_with_spin_orbit_eV": 1.42, "least_direct_gap_with_spin_orbit_eV": 1.54}, "measured": ["Measured on Sb4(SeS)3 (alloy, Pnma): band gap 1.33 eV (nanostructure, optical absorption)."], "ground_state": {"method": "r²SCAN+rVV10", "program": "dft", "energy_above_hull_meV_per_atom": 7, "band_gap_eV": 1.15, "band_gap_with_spin_orbit_eV": 1.1, "magnetic_order": "none"}, "notes_on_the_results": {"notes": ["At their nearest, the two edges' k-points lie 0.28 Å⁻¹ apart."]}, "run_times": {"this_property": ["HSE06 single point with band energies (20 atoms, 32 k-points, bands at 2 k-points): 66 s on 32 vCPUs (Intel Xeon).", "HSE06 single point with band energies (20 atoms, 6 k-points, bands at 2 k-points): 22 s on 16 vCPUs (AMD EPYC).", "HSE06+SOC single point with band energies (20 atoms, 6 k-points, bands at 2 k-points): 1.7 min on 32 vCPUs (AMD EPYC).", "Together these used 95 vCPU-minutes."]}}